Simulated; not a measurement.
{"formula": "Rb4Fe2S5", "space_group": "P-1", "property": "electric field gradients and quadrupole couplings", "method": {"name": "r²SCAN+rVV10", "program": "dft", "known_error": "In our tests on 74 crystals, none a known magnet or with a U, 83 quadrupole couplings lay typically 10% from the measured ones, but small ones can be far off, and in four salts with nearly degenerate d orbitals Fe's Mössbauer splittings were mostly 1.6 to 3 times too large."}, "notes": ["The gradients are for atoms at rest. Vzz is the tensor's principal value of largest size. A coupling is the size of eQVzz/h, for the isotope's tabulated quadrupole moment Q (Stone, IAEA, INDC(NDS)-0833, 2021). A site's number counts its element's sites in the structure's order.", "The gradients are those of the magnetic state, whose order, uneven filling of the orbitals or slight distortion can give a site a gradient or an asymmetry that the structure's symmetry forbids. Where it makes a site's atoms differ, the largest is given. An NQR line leaves out the hyperfine field of that order, which would split it.", "The remaining notes are on the crystal's structure and ground state.", "Without a U, the gap in r²SCAN+rVV10 of a compound with moments on an open d shell can be several times too narrow.", "r²SCAN+rVV10 can choose the wrong magnetic order, or give one to a crystal that really has none."], "caution": "Some of these results are doubtful; see the notes after them.", "structure": {"cell": {"a": 7.27, "b": 8.558, "c": 10.34, "alpha": 77.73, "beta": 85.51, "gamma": 81}, "sites": [["Rb", "2i", 0.0492, 0.1101, 0.2538], ["Rb", "2i", 0.2188, 0.575, 0.3713], ["Rb", "2i", 0.4033, 0.7902, 0.9898], ["Rb", "2i", 0.4161, 0.8342, 0.5838], ["Fe", "2i", 0.0915, 0.4188, 0.9043], ["Fe", "2i", 0.2689, 0.2341, 0.7174], ["S", "2i", 0.0861, 0.1614, 0.9025], ["S", "2i", 0.1476, 0.1975, 0.5368], ["S", "2i", 0.2034, 0.4485, 0.0932], ["S", "2i", 0.2694, 0.5023, 0.7226], ["S", "2i", 0.4491, 0.909, 0.259]], "relaxed_in": "r²SCAN+rVV10", "starting_structure": "a calculated one from the Materials Project"}, "values": {"sites": {"Rb1": {"Vzz_1e21_V_per_m2": 4.11, "asymmetry": 0.56, "Vzz_axis": "at 16° to its shortest bond (to S)", "isotope": "87Rb", "quadrupole_coupling_size_MHz": 13.3, "highest_NQR_line_MHz": 6.97}, "Rb2": {"Vzz_1e21_V_per_m2": 3.19, "asymmetry": 0.29, "Vzz_axis": "at 70° to its shortest bond (to S)", "isotope": "87Rb", "quadrupole_coupling_size_MHz": 10.3, "highest_NQR_line_MHz": 5.23}, "Rb3": {"Vzz_1e21_V_per_m2": 2.95, "asymmetry": 0.2, "Vzz_axis": "at 44° to its shortest bond (to S)", "isotope": "87Rb", "quadrupole_coupling_size_MHz": 9.53, "highest_NQR_line_MHz": 4.8}, "Rb4": {"Vzz_1e21_V_per_m2": -1.12, "asymmetry": 0.63, "Vzz_axis": "at 50° to its shortest bond (to S)", "isotope": "87Rb", "quadrupole_coupling_size_MHz": 3.6, "highest_NQR_line_MHz": 1.92}, "Fe1": {"Vzz_1e21_V_per_m2": 2.11, "asymmetry": 0.83}, "Fe2": {"Vzz_1e21_V_per_m2": 5.34, "asymmetry": 0.5}, "S1": {"Vzz_1e21_V_per_m2": -4.56, "asymmetry": 0.24, "isotope": "33S", "quadrupole_coupling_size_MHz": 7.66, "highest_NQR_line_MHz": 3.87}, "S2": {"Vzz_1e21_V_per_m2": 3.34, "asymmetry": 0.62, "isotope": "33S", "quadrupole_coupling_size_MHz": 5.6, "highest_NQR_line_MHz": 2.98}, "S3": {"Vzz_1e21_V_per_m2": -5.65, "asymmetry": 0.16, "isotope": "33S", "quadrupole_coupling_size_MHz": 9.48, "highest_NQR_line_MHz": 4.76}, "S4": {"Vzz_1e21_V_per_m2": -4.59, "asymmetry": 0.1, "isotope": "33S", "quadrupole_coupling_size_MHz": 7.7, "highest_NQR_line_MHz": 3.86}, "S5": {"Vzz_1e21_V_per_m2": 2.95, "asymmetry": 0.93, "isotope": "33S", "quadrupole_coupling_size_MHz": 4.95, "highest_NQR_line_MHz": 2.81}}}, "ground_state": {"method": "r²SCAN+rVV10", "program": "dft", "energy_above_hull_meV_per_atom": 0, "magnetic_order": "antiferromagnetic"}, "notes_on_the_results": {"notes": ["Where the asymmetry is near 1, Vzz's sign and axis say little."]}, "run_times": {"this_property": ["r²SCAN+rVV10 single point with electric field gradients (22 atoms, 72 k-points, spin-polarised): 2.2 min on 16 vCPUs (AMD EPYC)."]}}